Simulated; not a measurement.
{"formula": "CaTi2O5", "space_group": "Pmmn", "property": "lattice thermal conductivity", "of": {"temperature_K": 600}, "method": {"name": "the phonons' Boltzmann equation with three-phonon, four-phonon and isotope scattering, and wave-like tunnelling between branches, on forces from r²SCAN", "program": "The DFT code, phono3py 4.13 and FourPhonon 1.3, with our own scripts for the force constants", "known_error": "In our test of r²SCAN near 300 K on 7 crystals with such strongly damped phonons, it was typically a factor of 1.4 from the measured value, and mostly too low."}, "notes": ["The crystal is taken as perfectly ordered, and any mixing of its elements on one kind of site, as in a solid solution, would usually lower the conductivity, and greatly if their masses differ widely.", "The conductivity is a mean over directions, for the perfect lattice as it is at 0 K, whether or not that survives to this temperature.", "The force constants were fitted to the forces in 86 randomly displaced supercells, with Born charges found by perturbation theory with r²SCAN.", "The strongest bonds set the cubic forces' share, which says little of a loosely held atom.", "The carriers' medians are weighted by the heat that each mode carries, and that of the free path needn't be the product of the other two. These medians follow whichever modes still carry the heat, so more scattering can raise them.", "Branches are counted from the lowest at each wavevector.", "The phonons' mesh has 585 wavevectors, and a listed mode's share of the heat is that of all its equivalent wavevectors together. The modes nearest Γ also stand for the longer waves that the mesh misses, so their shares, and those of the lowest frequencies, depend on the mesh.", "Tunnelling between branches is in the conductivity, and is left out of the shares of the heat and of the medians.", "The grains' walls are taken to scatter every phonon. The values by axis within one grain have the bulk crystal's tunnelling.", "An element's sites are numbered in the order in which the structure lists them.", "Wavevectors q are in the reciprocal axes of the conventional cell.", "The remaining notes are on the crystal's structure and ground state.", "In a wide-gap oxide of Ti, V, Nb, Ta, Mo or W, the gap in r²SCAN is typically 0 to 15% below the measured edge of absorption, by our tests."], "caution": "Some of these results are doubtful; see the notes after them.", "values": {"conductivity_W_per_m_K": 3.4, "conductivity_by_axis_W_per_m_K": {"a": 4.7, "b": 3.0, "c": 2.5}, "isotopically_pure_conductivity_W_per_m_K": 3.4, "conductivity_in_100_nm_grains_W_per_m_K": 3.1, "conductivity_by_axis_within_one_100_nm_grain_W_per_m_K": {"a": 4.3, "b": 2.7, "c": 2.2}, "frequency_below_which_heat_is_carried_in_100_nm_grains_cm-1": {"50%": 123, "90%": 675}, "percent_of_heat_by_the_lowest_three_branches_in_100_nm_grains": 43, "lattice_thermal_diffusivity_mm2_per_s": 1.1, "isochoric_heat_capacity_MJ_per_m3_K": 2.96, "heat_carriers": {"median_free_path_nm": 4.0, "median_speed_km_per_s": 3.1, "median_lifetime_ps": 1.4, "percent_of_heat_capacity_that_carries_half_the_heat": 3.4}, "frequency_below_which_heat_is_carried_cm-1": {"50%": 111, "90%": 641}, "percent_of_heat_by_frequency_cm-1": {"0 to 100": 44, "100 to 200": 25, "200 to 300": 6, "300 to 400": 7, "400 to 500": 4, "500 to 600": 3, "600 to 700": 3, "700 to 800": 2, "800 to 900": 3, "over 900": 2}, "percent_of_heat_by_branch": {"1": 18, "2": 16, "3": 13, "4": 6, "5": 6, "6": 3, "7 to 48": 37}, "modes_that_carry_the_most_heat": [{"branch": 3, "at": "q = (1/13, 0, 0)", "equivalent_wavevectors": 2, "frequency_cm-1": 52, "speed_km_per_s": 7.0, "lifetime_ps": 7.3, "percent_of_heat": 1.8}, {"branch": 2, "at": "q = (1/13, 1/5, 0)", "equivalent_wavevectors": 4, "frequency_cm-1": 33, "speed_km_per_s": 4.1, "lifetime_ps": 12, "percent_of_heat": 1.6}, {"branch": 1, "at": "q = (0, 1/5, 1/9)", "equivalent_wavevectors": 4, "frequency_cm-1": 31, "speed_km_per_s": 3.2, "lifetime_ps": 17, "percent_of_heat": 1.5}, {"branch": 3, "at": "q = (0, 0, 1/9)", "equivalent_wavevectors": 2, "frequency_cm-1": 34, "speed_km_per_s": 4.7, "lifetime_ps": 12, "percent_of_heat": 1.4}, {"branch": 2, "at": "q = (0, 1/5, 0)", "equivalent_wavevectors": 2, "frequency_cm-1": 30, "speed_km_per_s": 5.1, "lifetime_ps": 14, "percent_of_heat": 1.4}, {"branch": 1, "at": "q = (1/13, 0, 1/9)", "equivalent_wavevectors": 4, "frequency_cm-1": 30, "speed_km_per_s": 3.1, "lifetime_ps": 17, "percent_of_heat": 1.4}, {"branch": 2, "at": "q = (1/13, 1/5, 1/9)", "equivalent_wavevectors": 8, "frequency_cm-1": 46, "speed_km_per_s": 3.9, "lifetime_ps": 5.0, "percent_of_heat": 1.1}, {"branch": 2, "at": "q = (1/13, 0, 0)", "equivalent_wavevectors": 2, "frequency_cm-1": 38, "speed_km_per_s": 5.2, "lifetime_ps": 8.4, "percent_of_heat": 1.1}], "heat_capacity_weighted_anharmonic_linewidth_percent_of_frequency": 4.1, "cubic_forces_at_classical_thermal_displacements_percent_of_harmonic": 22, "four_phonon_percent_of_heat_carrying_phonons_scattering": 13, "tunnelling_percent_of_conductivity": 19}, "structure": {"origin_choice": 2, "cell": {"a": 3.607, "b": 11.599, "c": 4.902}, "sites": [["Ca", "2a", 0.25, 0.25, 0.1376], ["Ti", "4e", 0.25, 0.5982, 0.394], ["O", "2b", 0.25, 0.75, 0.54], ["O", "4e", 0.25, 0.0757, 0.4676], ["O", "4e", 0.25, 0.6271, 0.0525]], "relaxed_in": "r²SCAN", "starting_structure": "a calculated one from the Materials Project"}, "ground_state": {"method": "r²SCAN", "program": "dft", "energy_above_hull_meV_per_atom": 24, "magnetic_order": "none"}, "notes_on_the_results": {"notes": ["The conductivity would be 15% higher without four-phonon scattering, and 1% lower in the relaxation-time approximation.", "Our own correction for the longest sound waves, which phono3py's mesh samples poorly, gives 7% of the conductivity.", "Tunnelling isn't calculated again for the mean values without four-phonon scattering, with one isotope of each element and in grains, but is held at 0.63 W/(m K).", "By the fitted force constants, the lowest optical mode at Γ is 81 cm⁻¹, moving the atoms mostly along c, with 38% of its kinetic energy on Ti, 34% on O (15% on O3 and 11% on O1) and 28% on Ca; and the lowest mode of the waves that double the cell, at q = (0, 1/2, 0), is 38 cm⁻¹, moving the atoms mostly along c, with 43% of its kinetic energy on Ti, 37% on O (17% on O3 and 13% on O2) and 20% on Ca. Under 40 cm⁻¹ the fit can be off by tens of cm⁻¹, and can hide a weak instability.", "At 600 K its phonons are strongly damped. Heat then also shifts their frequencies, which is left out, and can change the value by a third or more.", "A separate calculation of its harmonic spectrum, by frozen waves, found no imaginary mode at its own wavevectors.", "The remaining notes are on the crystal's structure and ground state.", "The crystal lies 24 meV per atom above another structure of this formula, one built by analogy with a form of CaGe₂O₅, in space group Pbam."]}, "run_times": {"this_property": ["Drawing of randomly displaced supercells: 1 s on 4 vCPUs (AMD EPYC).", "r²SCAN single point, 52 runs: from 10 s (80 atoms, 4 k-points) to 26 s (80 atoms, 2×2×2 k-mesh) on 16 vCPUs (AMD EPYC), summing to 12 min.", "r²SCAN single point, 38 runs: from 11 s (48 atoms, 4 k-points) to 26 s (64 atoms, 4 k-points) on 4 vCPUs (AMD EPYC), summing to 12 min.", "r²SCAN DFPT permittivity and Born charges with their ground state (16 atoms, 48 k-points, further k-points of its own for the field's response): 12 s on 16 vCPUs (AMD EPYC).", "phono3py and FourPhonon, phonon Boltzmann transport with three-phonon scattering and randomly sampled four-phonon processes, after a fit of force constants to given forces (16 atoms, 585 three-phonon q-points): 4.4 min on 16 vCPUs (AMD EPYC).", "Together these used 5.4 vCPU-hours."]}}